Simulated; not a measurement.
{"formula": "ZrO2", "space_group": "P4_2/nmc", "property": "point defect", "of": {"defect": "interstitial Ti"}, "method": {"name": "r²SCAN supercell at one k-point, searched from several starting structures in PBEsol, relaxed in VASP, given its energies by single points in our DFT code, corrected for its size, and set against HSE06's band edges, with VASP's changes of energy in a larger supercell of 144 atoms", "program": "VASP 6.6.1 for the supercells' structures, with our DFT code for their energies, our DFT code for the band edges and the permittivity, and pydefect 0.10.1 for the correction", "known_error": "Twenty-nine levels of Ti to Cu, nearly all in tetrahedral semiconductors, were 0.2 eV from measured ones on average, but both in gaps of over 3.5 eV were 0.8 too high; formation energies were 0.5 eV off for Schottky and Frenkel pairs, nearly all in halides, and a like calculation of neutral oxygen vacancies was 0.8 eV off; those tests had no larger supercell. All those tests but the oxygen vacancies' had VASP's energies for the supercells, and not our DFT code's. The cells weren't relaxed again in our DFT code, which would usually change the energies only slightly. A capture's relaxation and emission peak are more sensitive to that."}, "notes": ["Charges from +4 to 0 were calculated, in a supercell of 60 atoms whose images lie 9.6 Å apart. There, at one mean-value k-point, away from Γ, VASP relaxed 13 defect structures with PBEsol, and then, with r²SCAN, the best at each charge that the defect held. A relaxation stops, often at its first step in the second functional, once it is predicted to gain under 4 meV more in the first or 8 meV in the second, and that gain is counted. One that runs out of steps may have up to 50 meV left. The size correction (after Kumagai and Oba) uses a static permittivity of 18 to 75 by axis.", "The remaining notes are on the crystal's structure and ground state.", "The gap in r²SCAN is typically 20 to 30% too narrow, by our tests."], "caution": "Some of these results are doubtful; see the notes after them.", "values": {"host_band_gap_eV": 5.71, "stable_charges": [4, 2, 1, 0], "further_charges_may_be_stable": true, "transition_levels": [{"charges": "+4/+2", "above_valence_band_eV": 3.49, "below_conduction_band_eV": 2.22}, {"charges": "+2/+1", "above_valence_band_eV": 4.07, "below_conduction_band_eV": 1.64}, {"charges": "+1/0", "above_valence_band_eV": 4.25, "below_conduction_band_eV": 1.46}], "formation_energy_with_fermi_level_at_valence_band_top_eV": {"+4": -12.73, "+3": -9.13, "+2": -5.75, "+1": -1.68, "0": 2.56}, "formation_energy_with_fermi_level_in_mid_gap_eV": -1.31, "growth_for_these_energies": {"favours_the_defect": "most", "chemical_potentials_from_elements_at_0_K_eV": {"Ti": -0.3}, "in_equilibrium_with": ["solid Ti₂O from the Materials Project", "solid ZrO (structure by analogy)"]}, "unpaired_electrons": {"+4": 0, "+2": 2, "+1": 1, "0": 0}, "capture_of_a_carrier": {"charge_before": 2, "captures": "hole", "zero_phonon_line_eV": 3.38, "relaxation_energy_eV": 0.94, "mean_phonon_energy_meV": 62, "huang_rhys_factor": null, "classical_barrier_to_nonradiative_capture_eV": null, "emission_peak_if_radiative_eV": 2.44, "emission_width_at_300_K_eV": 0.62}}, "structure": {"origin_choice": 2, "cell": {"a": 3.601, "c": 5.228}, "sites": [["Zr", "2a", 0.75, 0.25, 0.75], ["O", "4d", 0.25, 0.25, 0.0532]], "relaxed_in": "r²SCAN", "starting_structure": "a calculated one from the Materials Project"}, "ground_state": {"method": "r²SCAN", "program": "our DFT code", "energy_above_hull_meV_per_atom": 27, "magnetic_order": "none"}, "notes_on_the_results": {"notes": ["Aligned by the mean electrostatic potential, HSE06's valence-band top lies 0.73 eV below r²SCAN's, and its conduction-band bottom 0.39 eV above r²SCAN's, whose gap is 4.59 eV with the supercell's settings. Unless it is said below, a deep level stays put while those edges move, so its depth changes by that edge's shift.", "The formation energies and levels are from single points in our DFT code with r²SCAN, at the same k-point, on the structures that VASP relaxed: the perfect cell's and the defect's at charges of +4, +3, +2, +1 and 0. The elements' energies are our DFT code's too, as the chemical potentials are. The structures, the spins, the orbitals that decide which states count, the changes in the larger supercell and the relaxation that follows a capture are VASP's. So are r²SCAN's own gap and band edges above, and the energy by which the perfect crystal traps a carrier, which therefore compares only roughly with the energies here.", "With r²SCAN, VASP also relaxed the states that are stable or nearly so in a larger supercell, of 144 atoms whose images lie 12.7 Å apart, and corrected them likewise. That changed their energies by −0.48 eV at +4, −0.20 eV at +3, −0.06 eV at +2, +0.11 eV at +1 and +0.13 eV at 0. The results include those changes, while the structures, the relaxation that follows a capture and any other state's energy are the first cell's. Counting from the valence-band top, the first cell alone gave (+4/+2) at 3.28 eV; (+2/+1) at 3.89 eV; (+1/0) at 4.23 eV. A still larger cell might move (+4/+2), (+2/+1) and the formation energy by up to as much again, either way.", "The level (+4/+2) takes more than one electron at once (negative U), and there the charge +3 lies 0.11 eV higher.", "At a charge of +4, it has 5 O at 1.86 to 2.21 Å. At a charge of +2, with two unpaired electrons and 70% of the atoms' spin on one Ti, it has 8 O at 2.08 to 2.31 Å. At a charge of +1, with one unpaired electron and 72% of the atoms' spin on one Ti, it has 8 O at 2.13 to 2.29 Å. At a charge of 0, it has 8 O at 2.15 to 2.29 Å.", "From its element at 0 K, whatever else that would form, it costs 0.30 eV less.", "At a charge of +2 the defect can capture a hole from the valence-band top, which frees 3.38 eV. The atoms then move, by 2.3 amu^½ Å in mass-weighted distance, and give 0.94 eV to phonons, so the emission peaks at 2.44 eV. Of that relaxation, 0.41 eV is the correction for the cell's size, mostly for the ions' polarisation beyond it. The motion and its forces are only those within the cell. By the forces that set off that motion, the phonons' mean energy is 62 meV. That makes the band 0.57 eV wide at half its height in the cold, and 0.62 eV at 300 K. The classical barrier to capture and the Huang–Rhys factor are too sensitive to the small forces that were left on the initial structure to be given. Any error in HSE06's gap passes into these energies. This capture is at the level (+3/+2), 3.38 eV above the valence-band top and 2.33 eV below the conduction-band bottom. That isn't among the levels above, since the state at a charge of +3 misses being stable by 0.11 eV where it comes nearest. In that state, with one unpaired electron and 73% of the atoms' spin on one Ti, it has 8 O at 2.01 to 2.30 Å. Stiff modes rule the phonons' mean energy, so a Huang–Rhys factor made from it would be a lower bound. This isn't the light of a transition within Ti's own d or f shells, which wasn't calculated. The hole is taken from its band's edge, though by this method it first traps itself in this crystal, by 0.48 eV, which would lower the zero-phonon line by as much. In our tests in GaN, this method's emission peaks were 0.15 to 0.9 eV too low.", "Where Ti has a partly filled d or f shell, its levels are less sure, since r²SCAN misplaces such a shell. No run was made at a negative charge, since the search stops where PBEsol shows no level of the defect's own for more electrons, so such a state isn't ruled out.", "O₂ is taken as no richer than at 1000 K and 1 bar, and all else is at 0 K. With the Fermi level less than 3.18 eV above the valence-band top its energy is below zero, so it would form until it had pushed the Fermi level back.", "The size correction reaches 1.7 eV in the first supercell, so the energy at a charge of +4 is less sure. The charge +1 is stable by only 0.09 eV, which is within this method's error, so it may not be stable at all. Each charge's spin was chosen at a k-point that splits degenerate levels, and in PBEsol unless another came close there, so a higher one may be the true one. Only its likeliest places were calculated, so a lower one may have been missed. Only the nearest neighbours are listed, so longer bonds may be left out. HSE06 often makes so wide a gap too narrow, by a few tenths of an eV or, in the widest, by over 2 eV, so levels may lie further from one edge or both than is given, and one just inside the true gap may be missed. The edges' error also passes into the formation energies of charged states, and of those with a shallow or localised carrier.", "The functionals r²SCAN and HSE06 agree that this defect can turn positive (a donor level), and that it is stable at a charge of +4, +2, +1 and 0. A level counts here however deep it is, and needn't dope the crystal. Further charges may be stable in each. Of the levels that can be compared, (+1/0) differs most: r²SCAN and HSE06 put it 74% and 77% of the way up their gaps, and differ by 3% of the gap. These results aren't independent: the hybrid starts from r²SCAN's structures and spins and tries no other charge, and r²SCAN takes HSE06's band edges. The defect wasn't calculated in DD-RSH-CAM. The programs differ too, since r²SCAN's energies are our DFT code's and a hybrid's are VASP's, which can account for part of any disagreement. In r²SCAN, the two programs put this defect's levels up to 0.08 eV apart, or 1.4% of the gap.", "The remaining notes are on the crystal's structure and ground state.", "The crystal lies 27 meV per atom above another structure of this formula, a measured one (COD 2300296) in space group P2_1/c."]}, "run_times": {"this_property": ["Our DFT code, r²SCAN single point, 7 runs: from 6 s (6 atoms, 150 k-points) to 63 s (61 atoms, 1 k-point, spin-polarised, charged cell) on 4 vCPUs (Intel Xeon), summing to 4.1 min.", "Our DFT code, HSE06 single point with band energies (6 atoms, 72 k-points, bands at 4 k-points): 11 s on 16 vCPUs (AMD EPYC).", "Our DFT code, r²SCAN single point with band energies (6 atoms, 256 k-points, bands at 4 k-points): 9 s on 4 vCPUs (Intel Xeon).", "Our DFT code, r²SCAN DFPT Γ-point phonons, permittivity and Born charges with their ground state (6 atoms, 150 k-points, further k-points of its own for the field's response): 19 s on 4 vCPUs (AMD EPYC).", "pydefect, finite-size charge corrections, 21 runs: 2 to 4 s each on 4 vCPUs, summing to 62 s.", "Its runs, timed or not, include those on the perfect crystal, and any on an element, but not those behind its hull of competing phases."]}}